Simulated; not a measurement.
{"formula": "BaEuInNbO6", "space_group": "F-43m", "property": "refractive index and optical absorption", "method": {"name": "r²SCAN by independent particles, moved to HSE06's gap, without excitons, local fields, phonons or spin–orbit coupling", "program": "dft", "known_error": "We have no test on magnets, and in our tests on 54 other crystals with direct gaps over 1.2 eV, it missed the refractive index measured below the gap by 3% on average."}, "notes": ["Spin–orbit coupling, which is left out, may change the gap and this spectrum.", "The onsets share the error of HSE06's gap. In our tests on three rock-salt chalcogenides of divalent europium, HSE06's gap was 1 to 1.5 eV narrower than the measured one, and we have no test on its other compounds.", "The remaining notes are on the crystal's structure and ground state.", "r²SCAN can make the volume of a compound of divalent Eu 5% too small.", "r²SCAN puts europium's filled 4f states too high, so the real gap may be much wider than r²SCAN's.", "r²SCAN can choose the wrong magnetic order, or give one to a crystal that really has none."], "caution": "Some of these results are doubtful; see the notes after them.", "values": {"refractive_index_at_long_wavelengths": 2.07, "electronic_permittivity": 4.28, "refractive_index_at_589_nm": 2.15, "abbe_number": 11, "onset_of_direct_absorption_at_1_per_μm_eV": 2.87, "onset_above_band_gap_eV": 0.03, "onset_of_direct_absorption_at_10_per_μm_eV": 2.95, "direct_absorption_at_589_nm_per_μm": 0, "efficiency_of_an_ideal_solar_cell_0.5_μm_thick_by_direct_absorption_percent": 5.9}, "structure": {"cell": {"a": 8.237}, "sites": [["Ba", "4a", 0, 0, 0], ["Eu", "4b", 0.5, 0.5, 0.5], ["In", "4c", 0.25, 0.25, 0.25], ["Nb", "4d", 0.75, 0.75, 0.75], ["O", "24g", 0.5093, 0.25, 0.25]], "relaxed_in": "r²SCAN", "starting_structure": "a calculated one from the Alexandria database"}, "ground_state": {"method": "r²SCAN", "program": "dft", "energy_above_hull_meV_per_atom": 45, "magnetic_order": "ferromagnetic"}, "notes_on_the_results": {"notes": ["Every transition is moved up by 1.95 eV, which makes the least direct gap 2.87 eV, as in HSE06. The band gap in HSE06 is 2.83 eV, and without phonons nothing is absorbed between the two.", "The transition across r²SCAN's least direct gap, at Γ, is weak: its Kane energy 2|p|²/m is 0.04 eV, as a mean over polarisations. Several states lie at each end, and the Kane energy is summed over those at one end. No transition at that point up to 3.0 eV higher has a mean Kane energy of 1 eV. But absorption is strong just above that gap, so the transition across the least direct gap doesn't describe the edge.", "Up to 10 eV, the mean ε₂, smoothed by 0.1 eV, has peaks of 2.5 at 3.1 eV, 0.66 at 5.6 eV, 6.2 at 7.3 eV and 5.8 at 8.3 eV.", "Sunlight (AM1.5G) offers 2.8 mA/cm² above the band gap of 2.83 eV, of which a film 500 nm thick on a mirror, with no reflection at its front, absorbs 2.5. With only the radiative loss of a perfect absorber with that gap, a film's efficiency would be 5.9%. That is as uncertain as the absorption near the edge.", "The shift exceeds the gap that it corrects, so the strength of the absorption near the edge is uncertain. Where that absorption is strong, the index is uncertain too, even at long wavelengths. In a magnet one shift for all transitions is crude, and those within an ion's own shell, which colour many such crystals, are missing. r²SCAN misplaces the f levels of Eu, so the transitions from or to them are unreliable."]}, "run_times": {"this_property": ["HSE06 single point with band energies (10 atoms, 4×4×4 k-mesh, bands at 1 k-point, spin-polarised): 31 s on 16 vCPUs (Intel Xeon).", "r²SCAN single point with independent-particle optics (10 atoms, 8×8×8 k-mesh, 101 bands, k·p interpolation between the k-points, spin-polarised): 86 s on 4 vCPUs (Intel Xeon).", "r²SCAN single point with independent-particle optics (10 atoms, 8×8×8 k-mesh, 1 k-point for the optics, 36 empty bands, spin-polarised): 77 s on 4 vCPUs (Intel Xeon).", "Together these used 19 vCPU-minutes."]}}